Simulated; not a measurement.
{"formula": "Fe3Cr2Sn(PO4)6", "space_group": "P1", "property": "relaxed structure and formation energy", "method": {"name": "r²SCAN+U (U = 2.5 eV on Fe and 1 eV on Cr)", "program": "dft", "known_error": "On oxides and halides with a U in our tests, it missed measured formation enthalpies by 0.03 eV per atom and volumes by 1% on average. Its competing phases and elements may have used any of our builds. Put on one zero, their energies agreed within 0.13 meV per atom in nine of ten, but about one magnetic run in fifty ended in another state."}, "notes": ["A learned potential took the relaxation's first steps, and DFT finished it. No distortion of lower symmetry was looked for, except any that an order of spins or orbitals brings, so the crystal may be unstable against one.", "The values with spin–orbit coupling rest on a further run, with no atom moved and the spins started along c. All the others leave it out.", "The hull is built from a list of measured and predicted phases of these elements, in the same method. Most of those were relaxed by a learned potential and then loosely by DFT, which in a few left the potential's cell as it was.", "The energies of the metals with a U, and of O₂, F₂ and Cl₂, each have a shift that is fitted to measured formation enthalpies.", "The states at the Fermi level are averaged over about 0.1 eV.", "A label such as Fe1 counts that element's sites, in the structure's order.", "The formation energy is relative to Fe's fitted energy, Cr's fitted energy, grey Sn, black P (measured enthalpies usually start from red P or else from white P, which lies higher) and O₂'s fitted energy.", "r²SCAN+U can choose the wrong magnetic order, or give one to a crystal that really has none.", "With a U, an order of the d orbitals can distort a crystal far more than it really does."], "caution": "Some of these results are doubtful; see the notes after them.", "values": {"formation_energy_eV_per_atom": -2.238, "energy_above_hull_meV_per_atom": 71, "band_gap_eV": 0.0, "states_at_fermi_level_per_eV_per_atom": 0.22, "unenhanced_sommerfeld_coefficient_mJ_per_K2_per_mol_of_atoms": 0.52, "density_g_per_cm3": 3.64, "volume_Å3_per_atom": 12.15, "magnetic_order": "ferrimagnetic", "kind_of_order_is_decided_in_this_method": false, "net_moment_μB_per_formula_unit": 5.72, "formation_energy_with_spin_orbit_eV_per_atom": -2.237, "band_gap_with_spin_orbit_eV": 0.0, "states_at_fermi_level_with_spin_orbit_per_eV_per_atom": 0.22, "dimensions_of_bonding": 3, "is_polar": true, "nearest_neighbours_Å": {"P–O": 1.51, "Fe–O": 1.91, "Sn–O": 1.97, "Cr–O": 2.05}, "neighbours": {"Fe1, Fe2 and Fe3": "6 O at 1.91 to 2.17 Å [FeO₆ octahedron, uneven bonds, angles 72 to 104°]", "Cr1": "6 O at 2.05 to 2.13 Å", "Cr2": "6 O at 2.05 to 2.34 Å", "Sn": "6 O at 1.97 to 2.10 Å [SnO₆ octahedron, angles 77 to 104°]", "P1, P2, P3, P4, P5 and P6": "4 O at 1.51 to 1.58 Å", "O1, O4, O5, O8, O9, O13, O17, O20 and O24": "1 P at 1.51 Å and 1 Fe at 1.91 to 1.94 Å (P–O–Fe 146 to 159°)", "O2, O3, O6, O7, O10, O11, O14, O18 and O22": "1 P at 1.53 to 1.56 Å, 1 Cr at 2.05 to 2.22 Å and 1 Fe at 2.04 to 2.17 Å", "O12, O16 and O21": "1 P at 1.52 to 1.53 Å and 1 Sn at 1.97 to 1.98 Å (P–O–Sn 145 to 152°)", "O15, O19 and O23": "1 P at 1.56 to 1.58 Å, 1 Sn at 2.05 to 2.10 Å and 1 Cr at 2.13 to 2.34 Å"}, "shortest_distances_of_other_pairs_Å": {"Fe–Cr": 2.9, "Cr–Sn": 3.02}, "lowest_mixture_of_other_formulas": [{"formula": "Fe7(PO4)6", "space_group": "P-1", "share_of_atoms": 0.343, "formation_energy_eV_per_atom": -2.199, "structure_is_from": "the Materials Project"}, {"formula": "CrPO4", "space_group": "Imma", "share_of_atoms": 0.333, "formation_energy_eV_per_atom": -2.47, "structure_is_from": "the Materials Project"}, {"formula": "SnP2O7", "space_group": "P-1", "share_of_atoms": 0.185, "formation_energy_eV_per_atom": -2.341, "structure_is_from": "the Materials Project"}, {"formula": "FePO4", "space_group": "P-1", "share_of_atoms": 0.111, "formation_energy_eV_per_atom": -2.197, "structure_is_from": "the Materials Project"}, {"formula": "SnO2", "space_group": "P4_2/mnm", "share_of_atoms": 0.028, "formation_energy_eV_per_atom": -1.968, "structure_is_from": "the Materials Project"}], "energy_above_that_mixture_meV_per_atom": 71}, "structure": {"cell": {"a": 8.366, "b": 8.449, "c": 8.542, "alpha": 60.73, "beta": 61.06, "gamma": 61.51}, "sites": [["Fe", "1a", 0, 0, 0], ["Fe", "1a", 0.2129, 0.2087, 0.2015], ["Fe", "1a", 0.5011, 0.5004, 0.5025], ["Cr", "1a", 0.3566, 0.3545, 0.3518], ["Cr", "1a", 0.8595, 0.8584, 0.8578], ["Sn", "1a", 0.7157, 0.7125, 0.7069], ["P", "1a", 0.1149, 0.8, 0.386], ["P", "1a", 0.3046, 0.6033, 0.9026], ["P", "1a", 0.4036, 0.1078, 0.8052], ["P", "1a", 0.6013, 0.9123, 0.3121], ["P", "1a", 0.8096, 0.3971, 0.1054], ["P", "1a", 0.907, 0.306, 0.6006], ["O", "1a", 0.0401, 0.8338, 0.2398], ["O", "1a", 0.1053, 0.7588, 0.9201], ["O", "1a", 0.1063, 0.2985, 0.442], ["O", "1a", 0.1852, 0.9589, 0.3367], ["O", "1a", 0.2507, 0.0298, 0.8539], ["O", "1a", 0.2743, 0.6005, 0.4036], ["O", "1a", 0.2982, 0.4447, 0.1007], ["O", "1a", 0.35, 0.5352, 0.7474], ["O", "1a", 0.3679, 0.1773, 0.9556], ["O", "1a", 0.4146, 0.2642, 0.605], ["O", "1a", 0.4395, 0.1098, 0.2988], ["O", "1a", 0.4598, 0.6781, 0.8609], ["O", "1a", 0.5338, 0.7485, 0.3696], ["O", "1a", 0.6084, 0.4099, 0.2616], ["O", "1a", 0.6093, 0.9516, 0.7877], ["O", "1a", 0.6693, 0.8859, 0.4626], ["O", "1a", 0.7493, 0.3492, 0.5326], ["O", "1a", 0.7556, 0.9287, 0.1167], ["O", "1a", 0.7949, 0.5999, 0.9462], ["O", "1a", 0.8558, 0.2457, 0.0314], ["O", "1a", 0.8655, 0.4611, 0.6706], ["O", "1a", 0.9222, 0.1095, 0.7597], ["O", "1a", 0.9616, 0.7839, 0.5872], ["O", "1a", 0.9638, 0.3614, 0.1739]], "relaxed_in": "r²SCAN+U (U = 2.5 eV on Fe and 1 eV on Cr)", "before_relaxation": {"source": "a calculated one from the Materials Project", "space_group": "R3", "cell": {"a": 8.671, "c": 20.903}, "sites": [["Fe", "3a", 0, 0, 0], ["Fe", "3a", 0, 0, 0.2068], ["Fe", "3a", 0, 0, 0.4988], ["Cr", "3a", 0, 0, 0.3525], ["Cr", "3a", 0, 0, 0.8566], ["Sn", "3a", 0, 0, 0.7083], ["P", "9b", 0.0044, 0.7077, 0.1031], ["P", "9b", 0.0343, 0.3662, 0.2688], ["O", "9b", 0.0038, 0.2081, 0.6649], ["O", "9b", 0.0091, 0.8065, 0.1638], ["O", "9b", 0.0115, 0.1771, 0.2771], ["O", "9b", 0.0142, 0.8329, 0.7789], ["O", "9b", 0.1389, 0.6744, 0.709], ["O", "9b", 0.1402, 0.4667, 0.2101], ["O", "9b", 0.1672, 0.488, 0.5955], ["O", "9b", 0.1688, 0.6815, 0.0947]]}}, "notes_on_the_results": {"notes": ["The crystal's relaxation began in space group R3 with 36 atoms in the primitive cell, and didn't keep that symmetry.", "Through its 6 O, each Fe shares a face with 1 Cr, and corners with 6 P. Through its 6 O, Cr1 shares faces with 2 Fe, and corners with 6 P. Through its 6 O, Cr2 shares faces with 1 Fe and 1 Sn, and corners with 6 P. Through its 6 O, Sn shares a face with 1 Cr, and corners with 6 P. Through its 4 O, each P shares corners with 3 Fe, 2 Cr and 1 Sn.", "The FePO₄ in the mixture lies 17 meV per atom below a measured form, which is in space group P3_121 (COD 1518115).", "No other structure of this formula was found to lie lower.", "The magnetic order is undecided, since the lowest states are too close to rank with confidence.", "Occupations of the d shells' natural orbitals, out of 1 for each spin, with U = 1 eV on Cr and 2.5 eV on Fe: Fe1, majority 1.00, 0.99 × 4 and minority 0.22, 0.21, 0.11 × 2, 0.08; Fe2, majority 1.00, 0.99 × 4 and minority 0.21, 0.20, 0.11 × 2, 0.08; Fe3, majority 1.00, 0.99 × 4 and minority 0.21, 0.20, 0.11 × 2, 0.08; Cr1, majority 0.98 × 2, 0.97, 0.36, 0.27 and minority 0.20, 0.18, 0.07, 0.06, 0.05. Other sites are left out.", "The electrons with a U may settle in several states, and this is the lowest that a search found in this cell. The orbitals with a U have less symmetry than the starting structure, and the atoms were free to follow.", "Any gap is under 0.05 eV. Its Fermi level lies less than 0.1 eV above a gap of about 1.4 eV, with 1 electron between them for every 36 atoms.", "The crystal comes out as a metal with its U, which suits insulators: a U favours moments, and an order of charges or orbitals that would open a gap can be missed."]}, "run_times": {"relaxation_and_ground_state": ["The learned potential PET-OMat, first guess at the structure, which DFT may not use (36 atoms): 9 s on 4 vCPUs (Intel Xeon).", "r²SCAN+U single point (36 atoms, 3×3×3 k-mesh, spin-polarised): 54 s on 16 vCPUs (AMD EPYC).", "r²SCAN+U search for the lowest filling of the orbitals, 3 runs (36 atoms, spin-polarised, light settings): from 58 s (8 k-points) to 19 min (9 k-points) on 4 vCPUs (AMD EPYC), summing to 26 min.", "r²SCAN+U single point, 56 runs (spin-polarised): from 23 s (36 atoms, 3×3×3 k-mesh, light settings) to 7.8 min (72 atoms, 108 k-points) on 16 vCPUs (AMD EPYC), summing to 70 min.", "r²SCAN+U relaxation, 8 runs (spin-polarised): from 4.2 min (36 atoms, 6×6×6 k-mesh, 2 steps) to 16 min (36 atoms, 5×5×5 k-mesh, 17 steps) on 16 vCPUs (AMD EPYC), summing to 70 min.", "r²SCAN+U single point with band energies, 2 runs (36 atoms, 6×6×6 k-mesh, spin-polarised): 3.3 min (bands at 14 k-points) and 5.8 min (bands at 260 k-points) on 16 vCPUs (AMD EPYC).", "r²SCAN+U single point with density of states (36 atoms, 60 k-points, 480-point k-mesh for the density of states, spin-polarised): 1.8 min on 16 vCPUs (AMD EPYC).", "r²SCAN+U+SOC single point with density of states (36 atoms, 60 k-points, 480-point k-mesh for the density of states): 6.9 min on 16 vCPUs (AMD EPYC).", "Together these used 44 vCPU-hours."]}}